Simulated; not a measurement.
{"formula": "Sr2AuGa5", "space_group": "Cmcm", "property": "Mössbauer parameters", "of": {"nucleus": "197Au"}, "method": {"name": "r²SCAN", "program": "dft", "known_error": "Those of linear gold(I) were 11 to 38% too small, and those of square-planar gold(III) up to 1.9 mm/s off, most of all where the measured one is near zero."}, "notes": ["Spin–orbit coupling is left out, which can move the gradients at and beside Au. In our tests it moved some heavy elements' by next to nothing, and Bi's in Bi₂Se₃ by over half.", "The line was fitted to shifts from −1.47 to +2.45 mm/s, so one outside that range may be further off."], "values": {"sites": {"Au": {"isomer_shift_mm_per_s": null, "quadrupole_splitting_mm_per_s": 4.1, "Vzz_1e21_V_per_m2": 38.3, "asymmetry": 0.22, "Vzz_axis": "along a"}}}, "structure": {"cell": {"a": 4.424, "b": 17.353, "c": 9.25}, "sites": [["Sr", "4a", 0, 0, 0], ["Sr", "4c", 0, 0.2014, 0.25], ["Au", "4c", 0, 0.5602, 0.25], ["Ga", "4c", 0, 0.4116, 0.25], ["Ga", "8f", 0, 0.187, 0.6085], ["Ga", "8f", 0, 0.352, 0.5168]], "relaxed_in": "r²SCAN", "starting_structure": "a calculated one from the Alexandria database"}, "ground_state": {"method": "r²SCAN", "program": "dft", "energy_above_hull_meV_per_atom": 45, "magnetic_order": "none"}, "notes_on_the_results": {"notes": ["The parameters are for atoms at rest. Velocities are for the γ ray of 77.3 keV. The splitting has the sign of eQVzz, for the ground level's tabulated quadrupole moment Q of +547 mb (Stone, IAEA, INDC(NDS)-0833, 2021).", "At Au the isomer shift comes out as +4.56 mm/s.", "By Löwdin's projections in the DFT code, Au's d orbitals hold 9.61 electrons, and dxy + dx²−y² − (dxz + dyz)/2 − dz² is −0.05, with z along the axis of Vzz. These counts move charge from anions to cations, so they compare only between sites with like neighbours, and to about 0.03 electron. A positive imbalance makes Vzz more positive, but uneven p orbitals, which aren't counted, often outweigh it.", "The isomer shift is against a source in Pt, from the density at the nucleus by a straight line that is fitted to the measured shifts of 12 sites. It misses those by nearly a fifth of their range, so the shift isn't given as a value."]}, "run_times": {"this_property": ["r²SCAN single point with electric field gradients (16 atoms, 600 k-points): 70 s on 4 vCPUs (Intel Xeon).", "r²SCAN single point with electric field gradients on a coarser k-mesh as a check (16 atoms, 270 k-points): 1.9 min on 4 vCPUs (Intel Xeon).", "r²SCAN single point (16 atoms, 270 k-points): 31 s on 16 vCPUs (AMD EPYC).", "Together these used 21 vCPU-minutes."]}}